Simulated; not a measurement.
{"material": "amorphous Al₂Si₂O₇ on 4H-SiC", "family": "amorphous insulators on GaN and silicon carbide", "design": {"channel": "4H-SiC", "host": "Al", "guest": "Si", "share": 0.5, "nitrogen": 0}, "what": "one periodic stack of amorphous Al₂Si₂O₇ and 4H-SiC(0001), with two interfaces", "formula": "Al20C120H24O82Si140", "method": "Quenched from the melt with the learned potential PET-MAD, and partly relaxed in r²SCAN with the channel's inner planes held. The barriers use this stack's line-up, HSE06 edges for the channel, and dielectric-dependent PBE0 edges for the vibrating glass. The channel is two mirrored halves, whose backs are capped with hydrogen and face each other across a gap.", "check_against_measurements": {"summary": "Barriers for holes were compared with 18 photoemission values from three groups, mostly of simple oxides on GaN. A change of insulator within one group's values was 0.63 eV off, against 1.03 eV for predicting no change, but among the metal oxides alone it was hardly better than predicting no change. Barriers for electrons failed the same check (1.6 eV off, no better than no change), and oxynitrides, the interface's own dipole and the other properties are unchecked.", "properties": {"barrier for holes": {"bar": "missed, with an error in a change of 0.63 eV, where 0.5 was allowed and predicting no change gives 1.03", "least_change_taken_as_resolved": "0.65 eV"}}, "failed": {"barrier for electrons": "an error in a change of 1.63 eV, against a bar of 0.50 and 1.60 for predicting no change"}}, "known_limit": "Against 12 measured cases on GaN and SiC, ten of this method's conduction edges were within about 0.8 eV, as often high as low. MgO's was about 3 eV too low, and that of an oxide of Al and Ti 1.5 eV too high. So a change in the barrier for electrons between insulators was no better than predicting none.", "caveats": ["By our own rule, a cell is partly crystallised if its cations' strongest Bragg peak is over half a perfect crystal's. Glassy ones have 0.15 to 0.4 of it, and some lie between.", "The hybrid's gaps of these glasses can miss those of real films by about 2 eV either way. Silica's is 9.9 eV against a measured 8.9 (Afanas'ev and Stesmans, 2000), and MgO's barriers on GaN are 2.3 eV for holes and 0.1 for electrons, against a measured 1.2 and 2.8 (Supardan and colleagues, 2019)."], "against_photoemission": "This very pair wasn't compared. In the check's Al₂O₃ on 4H-SiC, the insulator's conduction edge over the channel's valence edge is 0.82 eV below one group's measured value, and the barrier for holes is 0.71 eV above one group's measured value. In the check's Al₂Hf₂O₇ on 4H-SiC, the insulator's conduction edge over the channel's valence edge is 0.24 eV below one group's measured value, and the barrier for holes is 1.01 eV above one group's measured value. In the check's SiO₂ on 4H-SiC, the insulator's conduction edge over the channel's valence edge is 0.13 eV above one group's measured value, and the barrier for holes is 0.88 eV above one group's measured value. This design may miss by another amount.", "quench_ps": 13.8, "partly_crystallised": false, "strongest_bragg_peak_of_the_cations": 0.212, "barriers_ev": {"electrons": 1.778, "holes": 3.641}, "r2scan_gap_at_one_k_point_ev": 2.944, "largest_force_left_ev_angstrom": 0.045, "structure_from_learned_potential": {"lattice_angstrom": [[9.228, 5.328, 0.0], [-9.228, 5.328, 0.0], [0.0, 0.0, 46.525]], "sites_fractional": [["Si", 0.002, 0.5016, 0.5879], ["Si", 0.1604, 0.8339, 0.5904], ["Si", 0.0022, 0.0062, 0.5885], ["Si", 0.1727, 0.3413, 0.5888], ["Si", 0.3364, 0.6697, 0.5883], ["Si", 0.339, 0.1756, 0.5911], ["Si", 0.5023, 0.5068, 0.5881], ["Si", 0.676, 0.8411, 0.5909], ["Si", 0.5001, 0.9999, 0.5922], ["Si", 0.6724, 0.3379, 0.5875], ["Si", 0.838, 0.6707, 0.5867], ["Si", 0.8357, 0.1713, 0.5874], ["C", 0.1683, 0.6709, 0.5764], ["C", 0.3332, 0.0022, 0.5785], ["C", 0.1713, 0.1722, 0.5765], ["C", 0.336, 0.5045, 0.5738], ["C", 0.5053, 0.8375, 0.5772], ["C", 0.5046, 0.3389, 0.5761], ["C", 0.6701, 0.6724, 0.5758], ["C", 0.836, 0.0052, 0.5751], ["C", 0.6646, 0.1659, 0.5756], ["C", 0.8372, 0.503, 0.5739], ["C", 0.0024, 0.8399, 0.5744], ["C", 0.0041, 0.3364, 0.5747], ["Si", 0.1667, 0.6674, 0.5352], ["Si", 0.3333, 0.0004, 0.5362], ["Si", 0.1677, 0.1676, 0.5354], ["Si", 0.3335, 0.5006, 0.5342], ["Si", 0.5015, 0.8345, 0.5357], ["Si", 0.5005, 0.3341, 0.5351], ["Si", 0.6668, 0.668, 0.535], ["Si", 0.8334, 0.0005, 0.5347], ["Si", 0.6654, 0.1655, 0.535], ["Si", 0.8339, 0.5002, 0.5341], ["Si", 0.0008, 0.8348, 0.5345], ["Si", 0.0009, 0.3338, 0.5345], ["C", 0.1667, 0.5, 0.5215], ["C", 0.3333, 0.8333, 0.5215], ["C", 0.1667, 1.0, 0.5215], ["C", 0.3333, 0.3333, 0.5215], ["C", 0.5, 0.6667, 0.5215], ["C", 0.5, 0.1667, 0.5215], ["C", 0.6667, 0.5, 0.5215], ["C", 0.8333, 0.8333, 0.5215], ["C", 0.6667, 1.0, 0.5215], ["C", 0.8333, 0.3333, 0.5215], ["C", 0.0, 0.6667, 0.5215], ["C", 0.0, 0.1667, 0.5215], ["Si", 0.1667, 0.5, 0.4808], ["Si", 0.3333, 0.8333, 0.4808], ["Si", 0.1667, 1.0, 0.4808], ["Si", 0.3333, 0.3333, 0.4808], ["Si", 0.5, 0.6667, 0.4808], ["Si", 0.5, 0.1667, 0.4808], ["Si", 0.6667, 0.5, 0.4808], ["Si", 0.8333, 0.8333, 0.4808], ["Si", 0.6667, 1.0, 0.4808], ["Si", 0.8333, 0.3333, 0.4808], ["Si", 0.0, 0.6667, 0.4808], ["Si", 0.0, 0.1667, 0.4808], ["C", 0.1667, 0.6667, 0.4672], ["C", 0.3333, 0.0, 0.4672], ["C", 0.1667, 0.1667, 0.4672], ["C", 0.3333, 0.5, 0.4672], ["C", 0.5, 0.8333, 0.4672], ["C", 0.5, 0.3333, 0.4672], ["C", 0.6667, 0.6667, 0.4672], ["C", 0.8333, 0.0, 0.4672], ["C", 0.6667, 0.1667, 0.4672], ["C", 0.8333, 0.5, 0.4672], ["C", 0.0, 0.8333, 0.4672], ["C", 0.0, 0.3333, 0.4672], ["Si", 0.1667, 0.6667, 0.4267], ["Si", 0.3333, 0.0, 0.4267], ["Si", 0.1667, 0.1667, 0.4267], ["Si", 0.3333, 0.5, 0.4267], ["Si", 0.5, 0.8333, 0.4267], ["Si", 0.5, 0.3333, 0.4267], ["Si", 0.6667, 0.6667, 0.4267], ["Si", 0.8333, 0.0, 0.4267], ["Si", 0.6667, 0.1667, 0.4267], ["Si", 0.8333, 0.5, 0.4267], ["Si", 0.0, 0.8333, 0.4267], ["Si", 0.0, 0.3333, 0.4267], ["C", 1.0, 0.5, 0.4133], ["C", 0.1667, 0.8333, 0.4133], ["C", 0.0, 0.0, 0.4133], ["C", 0.1667, 0.3333, 0.4133], ["C", 0.3333, 0.6667, 0.4133], ["C", 0.3333, 0.1667, 0.4133], ["C", 0.5, 0.5, 0.4133], ["C", 0.6667, 0.8333, 0.4133], ["C", 0.5, 1.0, 0.4133], ["C", 0.6667, 0.3333, 0.4133], ["C", 0.8333, 0.6667, 0.4133], ["C", 0.8333, 0.1667, 0.4133], ["Si", 1.0, 0.5, 0.3726], ["Si", 0.1667, 0.8333, 0.3726], ["Si", 0.0, 0.0, 0.3726], ["Si", 0.1667, 0.3333, 0.3726], ["Si", 0.3333, 0.6667, 0.3726], ["Si", 0.3333, 0.1667, 0.3726], ["Si", 0.5, 0.5, 0.3726], ["Si", 0.6667, 0.8333, 0.3726], ["Si", 0.5, 1.0, 0.3726], ["Si", 0.6667, 0.3333, 0.3726], ["Si", 0.8333, 0.6667, 0.3726], ["Si", 0.8333, 0.1667, 0.3726], ["C", 0.1667, 0.6667, 0.359], ["C", 0.3333, 0.0, 0.359], ["C", 0.1667, 0.1667, 0.359], ["C", 0.3333, 0.5, 0.359], ["C", 0.5, 0.8333, 0.359], ["C", 0.5, 0.3333, 0.359], ["C", 0.6667, 0.6667, 0.359], ["C", 0.8333, 0.0, 0.359], ["C", 0.6667, 0.1667, 0.359], ["C", 0.8333, 0.5, 0.359], ["C", 0.0, 0.8333, 0.359], ["C", 0.0, 0.3333, 0.359], ["H", 0.1667, 0.6667, 0.336], ["H", 0.3333, 0.0, 0.336], ["H", 0.1667, 0.1667, 0.336], ["H", 0.3333, 0.5, 0.336], ["H", 0.5, 0.8333, 0.336], ["H", 0.5, 0.3333, 0.336], ["H", 0.6667, 0.6667, 0.336], ["H", 0.8333, 0.0, 0.336], ["H", 0.6667, 0.1667, 0.336], ["H", 0.8333, 0.5, 0.336], ["H", 0.0, 0.8333, 0.336], ["H", 0.0, 0.3333, 0.336], ["Si", 0.9962, 0.5042, 0.9987], ["Si", 0.1614, 0.8319, 0.9982], ["Si", 0.9997, 0.0027, 0.9999], ["Si", 0.1644, 0.3321, 0.9998], ["Si", 0.3292, 0.6683, 0.0013], ["Si", 0.3283, 0.1676, 0.0], ["Si", 0.4963, 0.5064, 0.9994], ["Si", 0.6602, 0.8328, 0.9998], ["Si", 0.4982, 0.0054, 0.0004], ["Si", 0.6675, 0.3378, 0.0018], ["Si", 0.8262, 0.6668, 0.0007], ["Si", 0.8281, 0.1688, 0.9991], ["C", 0.1625, 0.6672, 0.0133], ["C", 0.329, 0.0004, 0.0126], ["C", 0.1643, 0.1678, 0.0148], ["C", 0.3289, 0.5, 0.0138], ["C", 0.4969, 0.8374, 0.0138], ["C", 0.4981, 0.3371, 0.012], ["C", 0.6619, 0.6689, 0.0143], ["C", 0.8299, 0.0015, 0.0118], ["C", 0.6649, 0.1699, 0.0145], ["C", 0.8319, 0.5024, 0.0143], ["C", 0.9964, 0.8341, 0.0128], ["C", 0.997, 0.3353, 0.0117], ["Si", 0.1657, 0.6666, 0.0539], ["Si", 0.3321, 0.9996, 0.0537], ["Si", 0.1663, 0.1667, 0.0545], ["Si", 0.3325, 0.4996, 0.0542], ["Si", 0.4996, 0.8342, 0.0542], ["Si", 0.4996, 0.3343, 0.0538], ["Si", 0.6657, 0.6671, 0.0543], ["Si", 0.8327, 0.0002, 0.0535], ["Si", 0.6667, 0.1672, 0.0546], ["Si", 0.8335, 0.5004, 0.0545], ["Si", 0.9997, 0.8337, 0.0537], ["Si", 0.9995, 0.3338, 0.0534], ["C", 0.1667, 0.5, 0.0675], ["C", 0.3333, 0.8333, 0.0675], ["C", 0.1667, 1.0, 0.0675], ["C", 0.3333, 0.3333, 0.0675], ["C", 0.5, 0.6667, 0.0675], ["C", 0.5, 0.1667, 0.0675], ["C", 0.6667, 0.5, 0.0675], ["C", 0.8333, 0.8333, 0.0675], ["C", 0.6667, 1.0, 0.0675], ["C", 0.8333, 0.3333, 0.0675], ["C", 0.0, 0.6667, 0.0675], ["C", 0.0, 0.1667, 0.0675], ["Si", 0.1667, 0.5, 0.1082], ["Si", 0.3333, 0.8333, 0.1082], ["Si", 0.1667, 1.0, 0.1082], ["Si", 0.3333, 0.3333, 0.1082], ["Si", 0.5, 0.6667, 0.1082], ["Si", 0.5, 0.1667, 0.1082], ["Si", 0.6667, 0.5, 0.1082], ["Si", 0.8333, 0.8333, 0.1082], ["Si", 0.6667, 1.0, 0.1082], ["Si", 0.8333, 0.3333, 0.1082], ["Si", 0.0, 0.6667, 0.1082], ["Si", 0.0, 0.1667, 0.1082], ["C", 0.1667, 0.6667, 0.1218], ["C", 0.3333, 0.0, 0.1218], ["C", 0.1667, 0.1667, 0.1218], ["C", 0.3333, 0.5, 0.1218], ["C", 0.5, 0.8333, 0.1218], ["C", 0.5, 0.3333, 0.1218], ["C", 0.6667, 0.6667, 0.1218], ["C", 0.8333, 0.0, 0.1218], ["C", 0.6667, 0.1667, 0.1218], ["C", 0.8333, 0.5, 0.1218], ["C", 0.0, 0.8333, 0.1218], ["C", 0.0, 0.3333, 0.1218], ["Si", 0.1667, 0.6667, 0.1624], ["Si", 0.3333, 0.0, 0.1624], ["Si", 0.1667, 0.1667, 0.1624], ["Si", 0.3333, 0.5, 0.1624], ["Si", 0.5, 0.8333, 0.1624], ["Si", 0.5, 0.3333, 0.1624], ["Si", 0.6667, 0.6667, 0.1624], ["Si", 0.8333, 0.0, 0.1624], ["Si", 0.6667, 0.1667, 0.1624], ["Si", 0.8333, 0.5, 0.1624], ["Si", 0.0, 0.8333, 0.1624], ["Si", 0.0, 0.3333, 0.1624], ["C", 1.0, 0.5, 0.1758], ["C", 0.1667, 0.8333, 0.1758], ["C", 0.0, 0.0, 0.1758], ["C", 0.1667, 0.3333, 0.1758], ["C", 0.3333, 0.6667, 0.1758], ["C", 0.3333, 0.1667, 0.1758], ["C", 0.5, 0.5, 0.1758], ["C", 0.6667, 0.8333, 0.1758], ["C", 0.5, 1.0, 0.1758], ["C", 0.6667, 0.3333, 0.1758], ["C", 0.8333, 0.6667, 0.1758], ["C", 0.8333, 0.1667, 0.1758], ["Si", 1.0, 0.5, 0.2165], ["Si", 0.1667, 0.8333, 0.2165], ["Si", 0.0, 0.0, 0.2165], ["Si", 0.1667, 0.3333, 0.2165], ["Si", 0.3333, 0.6667, 0.2165], ["Si", 0.3333, 0.1667, 0.2165], ["Si", 0.5, 0.5, 0.2165], ["Si", 0.6667, 0.8333, 0.2165], ["Si", 0.5, 1.0, 0.2165], ["Si", 0.6667, 0.3333, 0.2165], ["Si", 0.8333, 0.6667, 0.2165], ["Si", 0.8333, 0.1667, 0.2165], ["C", 0.1667, 0.6667, 0.23], ["C", 0.3333, 0.0, 0.23], ["C", 0.1667, 0.1667, 0.23], ["C", 0.3333, 0.5, 0.23], ["C", 0.5, 0.8333, 0.23], ["C", 0.5, 0.3333, 0.23], ["C", 0.6667, 0.6667, 0.23], ["C", 0.8333, 0.0, 0.23], ["C", 0.6667, 0.1667, 0.23], ["C", 0.8333, 0.5, 0.23], ["C", 0.0, 0.8333, 0.23], ["C", 0.0, 0.3333, 0.23], ["H", 0.1667, 0.6667, 0.253], ["H", 0.3333, 0.0, 0.253], ["H", 0.1667, 0.1667, 0.253], ["H", 0.3333, 0.5, 0.253], ["H", 0.5, 0.8333, 0.253], ["H", 0.5, 0.3333, 0.253], ["H", 0.6667, 0.6667, 0.253], ["H", 0.8333, 0.0, 0.253], ["H", 0.6667, 0.1667, 0.253], ["H", 0.8333, 0.5, 0.253], ["H", 0.0, 0.8333, 0.253], ["H", 0.0, 0.3333, 0.253], ["Al", 0.7127, 0.8275, 0.8558], ["Si", 0.3786, 0.4564, 0.8018], ["O", 0.0926, 0.2158, 0.7529], ["O", 0.8521, 0.9383, 0.7703], ["Al", 0.5707, 0.2836, 0.8985], ["Si", 0.0457, 0.3093, 0.7325], ["O", 0.8363, 0.3605, 0.8258], ["O", 0.4323, 0.46, 0.7199], ["O", 0.2661, 0.4038, 0.8276], ["Si", 0.3121, 0.3996, 0.6946], ["O", 0.7377, 0.6672, 0.8618], ["Si", 0.4848, 0.6725, 0.9513], ["O", 0.4193, 0.8756, 0.8137], ["O", 0.3247, 0.8348, 0.8695], ["O", 0.9799, 0.634, 0.8624], ["O", 0.1332, 0.6636, 0.7142], ["O", 0.2791, 0.9381, 0.7223], ["O", 0.3415, 0.6683, 0.9663], ["Si", 0.8557, 0.9453, 0.6464], ["O", 0.3916, 0.1767, 0.891], ["Al", 0.608, 0.5923, 0.7243], ["O", 0.5515, 0.8148, 0.8672], ["O", 0.0292, 0.3157, 0.8536], ["O", 0.9358, 0.5834, 0.7559], ["O", 0.7379, 0.5664, 0.7055], ["O", 0.6121, 0.0435, 0.6811], ["O", 0.1349, 0.9215, 0.8922], ["O", 0.3367, 0.6548, 0.6234], ["O", 0.7242, 0.648, 0.7599], ["Al", 0.0855, 0.6696, 0.9402], ["O", 0.88, 0.8205, 0.6629], ["O", 0.9923, 0.0084, 0.6236], ["O", 0.8521, 0.6737, 0.6209], ["O", 0.0921, 0.8283, 0.6789], ["O", 0.1616, 0.1379, 0.8614], ["Al", 0.2978, 0.6987, 0.799], ["O", 0.3105, 0.1698, 0.965], ["O", 0.2137, 0.7446, 0.7692], ["O", 0.9242, 0.6162, 0.9173], ["O", 0.8502, 0.0029, 0.8461], ["Si", 0.1747, 0.46, 0.8462], ["O", 0.3243, 0.2917, 0.7847], ["O", 0.497, 0.9888, 0.6274], ["Al", 0.7005, 0.6262, 0.8236], ["O", 0.6696, 0.7785, 0.7244], ["O", 0.4692, 0.6841, 0.918], ["Si", 0.0938, 0.61, 0.7468], ["O", 0.9034, 0.6007, 0.6671], ["O", 0.6317, 0.8122, 0.9649], ["O", 0.3577, 0.5261, 0.6704], ["O", 0.1416, 0.5728, 0.8223], ["Si", 0.6831, 0.2625, 0.8411], ["Al", 0.2661, 0.9533, 0.7582], ["Al", 0.811, 0.9794, 0.8044], ["O", 0.8041, 0.6459, 0.9666], ["O", 0.3917, 0.0793, 0.6686], ["Al", 0.957, 0.5427, 0.8294], ["O", 0.1591, 0.0151, 0.7734], ["O", 0.4848, 0.5156, 0.6229], ["O", 0.2716, 0.5568, 0.8711], ["O", 0.1657, 0.1599, 0.9174], ["Si", 0.8083, 0.8263, 0.7454], ["O", 0.4906, 0.5301, 0.9643], ["O", 0.6526, 0.386, 0.7671], ["Al", 0.9058, 0.7387, 0.6958], ["O", 0.8394, 0.1923, 0.6227], ["O", 0.6823, 0.3715, 0.8663], ["Si", 0.4035, 0.2289, 0.6594], ["O", 0.7081, 0.8639, 0.6259], ["O", 0.8838, 0.2234, 0.7203], ["O", 0.2017, 0.6952, 0.9117], ["O", 0.8146, 0.3228, 0.6702], ["O", 0.6997, 0.3398, 0.6224], ["O", 0.156, 0.3657, 0.7058], ["Si", 0.9809, 0.7464, 0.646], ["Al", 0.3643, 0.7086, 0.8922], ["O", 0.3532, 0.2027, 0.6255], ["Si", 0.2209, 0.8217, 0.6969], ["Al", 0.5435, 0.0493, 0.7971], ["Si", 0.661, 0.174, 0.9508], ["O", 0.0215, 0.0246, 0.9651], ["O", 0.1651, 0.3098, 0.9647], ["Al", 0.1467, 0.7721, 0.883], ["O", 0.2913, 0.256, 0.6783], ["O", 0.9839, 0.4788, 0.6232], ["Al", 0.4934, 0.2718, 0.7857], ["O", 0.376, 0.5936, 0.788], ["O", 0.1544, 0.8169, 0.9638], ["Si", 0.2164, 0.0965, 0.89], ["O", 0.7037, 0.0552, 0.7971], ["O", 0.5185, 0.0379, 0.9653], ["O", 0.7003, 0.7864, 0.8174], ["O", 0.1274, 0.8158, 0.6254], ["Si", 0.342, 0.5155, 0.6364], ["O", 0.5555, 0.2136, 0.8157], ["O", 0.0855, 0.4567, 0.7517], ["Si", 0.137, 0.15, 0.7793], ["Al", 0.4875, 0.9215, 0.8514], ["Si", 0.7876, 0.5445, 0.7717], ["Al", 0.805, 0.5672, 0.8847], ["Si", 0.4685, 0.9839, 0.6626], ["O", 0.8027, 0.1718, 0.9638], ["Al", 0.7369, 0.4491, 0.6772], ["O", 0.9416, 0.839, 0.727], ["O", 0.8382, 0.5963, 0.8064], ["O", 0.6616, 0.4633, 0.9129], ["Si", 0.8402, 0.335, 0.6354], ["O", 0.6474, 0.1956, 0.9177], ["O", 0.5373, 0.4789, 0.8101], ["Al", 0.7806, 0.5125, 0.943], ["O", 0.9841, 0.5169, 0.9636], ["O", 0.197, 0.3701, 0.6238], ["O", 0.5613, 0.3613, 0.6668], ["O", 0.868, 0.0586, 0.6697], ["Al", 0.7945, 0.1497, 0.6877], ["O", 0.343, 0.827, 0.6755], ["O", 0.4376, 0.0853, 0.772], ["O", 0.0326, 0.1299, 0.8065], ["Al", 0.0273, 0.1539, 0.8454], ["O", 0.681, 0.3349, 0.965], ["O", 0.6212, 0.103, 0.8544], ["Si", 0.1652, 0.1658, 0.9514]]}, "structure_after_r2scan": {"lattice_angstrom": [[9.228, 5.328, 0.0], [-9.228, 5.328, 0.0], [0.0, 0.0, 46.525]], "sites_fractional": [["Si", 0.0021, 0.4982, 0.5879], ["Si", 0.1605, 0.8306, 0.5903], ["Si", 0.0023, 0.0031, 0.5884], ["Si", 0.1721, 0.3375, 0.5886], ["Si", 0.3365, 0.6665, 0.5887], ["Si", 0.3388, 0.1714, 0.5909], ["Si", 0.5021, 0.5032, 0.5882], ["Si", 0.6762, 0.8373, 0.5908], ["Si", 0.5001, 0.9965, 0.5921], ["Si", 0.673, 0.3352, 0.5879], ["Si", 0.8377, 0.6677, 0.5866], ["Si", 0.8359, 0.1679, 0.5873], ["C", 0.1688, 0.668, 0.5765], ["C", 0.3334, 0.9991, 0.5785], ["C", 0.1714, 0.1691, 0.5765], ["C", 0.336, 0.5018, 0.5739], ["C", 0.5052, 0.8345, 0.5774], ["C", 0.5048, 0.3359, 0.5763], ["C", 0.6697, 0.669, 0.5758], ["C", 0.8361, 0.0023, 0.5751], ["C", 0.6647, 0.1633, 0.5758], ["C", 0.8372, 0.5006, 0.574], ["C", 0.0024, 0.8372, 0.5744], ["C", 0.0039, 0.3335, 0.5746], ["Si", 0.1668, 0.6668, 0.5353], ["Si", 0.3331, 0.9997, 0.5362], ["Si", 0.1676, 0.167, 0.5354], ["Si", 0.3336, 0.5002, 0.5343], ["Si", 0.5015, 0.8338, 0.5358], ["Si", 0.5008, 0.3337, 0.5352], ["Si", 0.6667, 0.6673, 0.535], ["Si", 0.8333, 0.0, 0.5348], ["Si", 0.6653, 0.1651, 0.5351], ["Si", 0.8339, 0.4998, 0.5342], ["Si", 0.0009, 0.8344, 0.5346], ["Si", 0.001, 0.3334, 0.5345], ["C", 0.1667, 0.5, 0.5215], ["C", 0.3333, 0.8333, 0.5215], ["C", 0.1667, 1.0, 0.5215], ["C", 0.3333, 0.3333, 0.5215], ["C", 0.5, 0.6667, 0.5215], ["C", 0.5, 0.1667, 0.5215], ["C", 0.6667, 0.5, 0.5215], ["C", 0.8333, 0.8333, 0.5215], ["C", 0.6667, 1.0, 0.5215], ["C", 0.8333, 0.3333, 0.5215], ["C", 0.0, 0.6667, 0.5215], ["C", 0.0, 0.1667, 0.5215], ["Si", 0.1667, 0.5, 0.4808], ["Si", 0.3333, 0.8333, 0.4808], ["Si", 0.1667, 1.0, 0.4808], ["Si", 0.3333, 0.3333, 0.4808], ["Si", 0.5, 0.6667, 0.4808], ["Si", 0.5, 0.1667, 0.4808], ["Si", 0.6667, 0.5, 0.4808], ["Si", 0.8333, 0.8333, 0.4808], ["Si", 0.6667, 1.0, 0.4808], ["Si", 0.8333, 0.3333, 0.4808], ["Si", 0.0, 0.6667, 0.4808], ["Si", 0.0, 0.1667, 0.4808], ["C", 0.1667, 0.6667, 0.4672], ["C", 0.3333, 0.0, 0.4672], ["C", 0.1667, 0.1667, 0.4672], ["C", 0.3333, 0.5, 0.4672], ["C", 0.5, 0.8333, 0.4672], ["C", 0.5, 0.3333, 0.4672], ["C", 0.6667, 0.6667, 0.4672], ["C", 0.8333, 0.0, 0.4672], ["C", 0.6667, 0.1667, 0.4672], ["C", 0.8333, 0.5, 0.4672], ["C", 0.0, 0.8333, 0.4672], ["C", 0.0, 0.3333, 0.4672], ["Si", 0.1667, 0.6667, 0.4267], ["Si", 0.3333, 0.0, 0.4267], ["Si", 0.1667, 0.1667, 0.4267], ["Si", 0.3333, 0.5, 0.4267], ["Si", 0.5, 0.8333, 0.4267], ["Si", 0.5, 0.3333, 0.4267], ["Si", 0.6667, 0.6667, 0.4267], ["Si", 0.8333, 0.0, 0.4267], ["Si", 0.6667, 0.1667, 0.4267], ["Si", 0.8333, 0.5, 0.4267], ["Si", 0.0, 0.8333, 0.4267], ["Si", 0.0, 0.3333, 0.4267], ["C", 1.0, 0.5, 0.4133], ["C", 0.1667, 0.8333, 0.4133], ["C", 0.0, 0.0, 0.4133], ["C", 0.1667, 0.3333, 0.4133], ["C", 0.3333, 0.6667, 0.4133], ["C", 0.3333, 0.1667, 0.4133], ["C", 0.5, 0.5, 0.4133], ["C", 0.6667, 0.8333, 0.4133], ["C", 0.5, 1.0, 0.4133], ["C", 0.6667, 0.3333, 0.4133], ["C", 0.8333, 0.6667, 0.4133], ["C", 0.8333, 0.1667, 0.4133], ["Si", 1.0, 0.5, 0.3726], ["Si", 0.1667, 0.8333, 0.3726], ["Si", 0.0, 0.0, 0.3726], ["Si", 0.1667, 0.3333, 0.3726], ["Si", 0.3333, 0.6667, 0.3726], ["Si", 0.3333, 0.1667, 0.3726], ["Si", 0.5, 0.5, 0.3726], ["Si", 0.6667, 0.8333, 0.3726], ["Si", 0.5, 1.0, 0.3726], ["Si", 0.6667, 0.3333, 0.3726], ["Si", 0.8333, 0.6667, 0.3726], ["Si", 0.8333, 0.1667, 0.3726], ["C", 0.1667, 0.6667, 0.359], ["C", 0.3333, 0.0, 0.359], ["C", 0.1667, 0.1667, 0.359], ["C", 0.3333, 0.5, 0.359], ["C", 0.5, 0.8333, 0.359], ["C", 0.5, 0.3333, 0.359], ["C", 0.6667, 0.6667, 0.359], ["C", 0.8333, 0.0, 0.359], ["C", 0.6667, 0.1667, 0.359], ["C", 0.8333, 0.5, 0.359], ["C", 0.0, 0.8333, 0.359], ["C", 0.0, 0.3333, 0.359], ["H", 0.1667, 0.6667, 0.336], ["H", 0.3333, 0.0, 0.336], ["H", 0.1667, 0.1667, 0.336], ["H", 0.3333, 0.5, 0.336], ["H", 0.5, 0.8333, 0.336], ["H", 0.5, 0.3333, 0.336], ["H", 0.6667, 0.6667, 0.336], ["H", 0.8333, 0.0, 0.336], ["H", 0.6667, 0.1667, 0.336], ["H", 0.8333, 0.5, 0.336], ["H", 0.0, 0.8333, 0.336], ["H", 0.0, 0.3333, 0.336], ["Si", 0.9949, 0.5008, 0.9991], ["Si", 0.1626, 0.8296, 0.9985], ["Si", 0.9993, 0.9991, 0.0001], ["Si", 0.1645, 0.3287, 0.9995], ["Si", 0.33, 0.665, 0.0013], ["Si", 0.3283, 0.1644, 0.0002], ["Si", 0.4967, 0.5026, 0.9997], ["Si", 0.6601, 0.8296, 1.0], ["Si", 0.498, 0.0016, 0.0008], ["Si", 0.6669, 0.3331, 0.0018], ["Si", 0.8256, 0.6631, 0.0002], ["Si", 0.8286, 0.1646, 0.9995], ["C", 0.1628, 0.664, 0.0131], ["C", 0.3294, 0.998, 0.0127], ["C", 0.1641, 0.165, 0.0148], ["C", 0.3286, 0.4966, 0.0138], ["C", 0.4967, 0.8343, 0.0139], ["C", 0.4982, 0.3337, 0.012], ["C", 0.6627, 0.6662, 0.0143], ["C", 0.83, 0.9981, 0.012], ["C", 0.6651, 0.1665, 0.0147], ["C", 0.8311, 0.499, 0.0142], ["C", 0.9963, 0.8308, 0.0126], ["C", 0.9975, 0.3328, 0.0114], ["Si", 0.1657, 0.6659, 0.0539], ["Si", 0.3321, 0.9991, 0.0537], ["Si", 0.1663, 0.1664, 0.0544], ["Si", 0.3322, 0.4989, 0.0541], ["Si", 0.4995, 0.8337, 0.0542], ["Si", 0.4996, 0.3337, 0.0537], ["Si", 0.6659, 0.6667, 0.0542], ["Si", 0.8326, 0.9994, 0.0536], ["Si", 0.6666, 0.1666, 0.0546], ["Si", 0.8333, 0.4998, 0.0544], ["Si", 0.9995, 0.8329, 0.0535], ["Si", 0.9997, 0.3335, 0.0534], ["C", 0.1667, 0.5, 0.0675], ["C", 0.3333, 0.8333, 0.0675], ["C", 0.1667, 1.0, 0.0675], ["C", 0.3333, 0.3333, 0.0675], ["C", 0.5, 0.6667, 0.0675], ["C", 0.5, 0.1667, 0.0675], ["C", 0.6667, 0.5, 0.0675], ["C", 0.8333, 0.8333, 0.0675], ["C", 0.6667, 1.0, 0.0675], ["C", 0.8333, 0.3333, 0.0675], ["C", 0.0, 0.6667, 0.0675], ["C", 0.0, 0.1667, 0.0675], ["Si", 0.1667, 0.5, 0.1082], ["Si", 0.3333, 0.8333, 0.1082], ["Si", 0.1667, 1.0, 0.1082], ["Si", 0.3333, 0.3333, 0.1082], ["Si", 0.5, 0.6667, 0.1082], ["Si", 0.5, 0.1667, 0.1082], ["Si", 0.6667, 0.5, 0.1082], ["Si", 0.8333, 0.8333, 0.1082], ["Si", 0.6667, 1.0, 0.1082], ["Si", 0.8333, 0.3333, 0.1082], ["Si", 0.0, 0.6667, 0.1082], ["Si", 0.0, 0.1667, 0.1082], ["C", 0.1667, 0.6667, 0.1218], ["C", 0.3333, 0.0, 0.1218], ["C", 0.1667, 0.1667, 0.1218], ["C", 0.3333, 0.5, 0.1218], ["C", 0.5, 0.8333, 0.1218], ["C", 0.5, 0.3333, 0.1218], ["C", 0.6667, 0.6667, 0.1218], ["C", 0.8333, 0.0, 0.1218], ["C", 0.6667, 0.1667, 0.1218], ["C", 0.8333, 0.5, 0.1218], ["C", 0.0, 0.8333, 0.1218], ["C", 0.0, 0.3333, 0.1218], ["Si", 0.1667, 0.6667, 0.1624], ["Si", 0.3333, 0.0, 0.1624], ["Si", 0.1667, 0.1667, 0.1624], ["Si", 0.3333, 0.5, 0.1624], ["Si", 0.5, 0.8333, 0.1624], ["Si", 0.5, 0.3333, 0.1624], ["Si", 0.6667, 0.6667, 0.1624], ["Si", 0.8333, 0.0, 0.1624], ["Si", 0.6667, 0.1667, 0.1624], ["Si", 0.8333, 0.5, 0.1624], ["Si", 0.0, 0.8333, 0.1624], ["Si", 0.0, 0.3333, 0.1624], ["C", 1.0, 0.5, 0.1758], ["C", 0.1667, 0.8333, 0.1758], ["C", 0.0, 0.0, 0.1758], ["C", 0.1667, 0.3333, 0.1758], ["C", 0.3333, 0.6667, 0.1758], ["C", 0.3333, 0.1667, 0.1758], ["C", 0.5, 0.5, 0.1758], ["C", 0.6667, 0.8333, 0.1758], ["C", 0.5, 1.0, 0.1758], ["C", 0.6667, 0.3333, 0.1758], ["C", 0.8333, 0.6667, 0.1758], ["C", 0.8333, 0.1667, 0.1758], ["Si", 1.0, 0.5, 0.2165], ["Si", 0.1667, 0.8333, 0.2165], ["Si", 0.0, 0.0, 0.2165], ["Si", 0.1667, 0.3333, 0.2165], ["Si", 0.3333, 0.6667, 0.2165], ["Si", 0.3333, 0.1667, 0.2165], ["Si", 0.5, 0.5, 0.2165], ["Si", 0.6667, 0.8333, 0.2165], ["Si", 0.5, 1.0, 0.2165], ["Si", 0.6667, 0.3333, 0.2165], ["Si", 0.8333, 0.6667, 0.2165], ["Si", 0.8333, 0.1667, 0.2165], ["C", 0.1667, 0.6667, 0.23], ["C", 0.3333, 0.0, 0.23], ["C", 0.1667, 0.1667, 0.23], ["C", 0.3333, 0.5, 0.23], ["C", 0.5, 0.8333, 0.23], ["C", 0.5, 0.3333, 0.23], ["C", 0.6667, 0.6667, 0.23], ["C", 0.8333, 0.0, 0.23], ["C", 0.6667, 0.1667, 0.23], ["C", 0.8333, 0.5, 0.23], ["C", 0.0, 0.8333, 0.23], ["C", 0.0, 0.3333, 0.23], ["H", 0.1667, 0.6667, 0.253], ["H", 0.3333, 0.0, 0.253], ["H", 0.1667, 0.1667, 0.253], ["H", 0.3333, 0.5, 0.253], ["H", 0.5, 0.8333, 0.253], ["H", 0.5, 0.3333, 0.253], ["H", 0.6667, 0.6667, 0.253], ["H", 0.8333, 0.0, 0.253], ["H", 0.6667, 0.1667, 0.253], ["H", 0.8333, 0.5, 0.253], ["H", 0.0, 0.8333, 0.253], ["H", 0.0, 0.3333, 0.253], ["Al", 0.714, 0.8008, 0.8557], ["Si", 0.3824, 0.431, 0.802], ["O", 0.0912, 0.1912, 0.7531], ["O", 0.8592, 0.9114, 0.7717], ["Al", 0.5783, 0.2701, 0.8991], ["Si", 0.0442, 0.2864, 0.7331], ["O", 0.8382, 0.3322, 0.8268], ["O", 0.4311, 0.4434, 0.7196], ["O", 0.2755, 0.3815, 0.8286], ["Si", 0.3095, 0.3842, 0.6944], ["O", 0.7434, 0.6446, 0.862], ["Si", 0.4867, 0.6662, 0.9517], ["O", 0.4209, 0.849, 0.8135], ["O", 0.3235, 0.8066, 0.8689], ["O", 0.9846, 0.6107, 0.8625], ["O", 0.1381, 0.6395, 0.7142], ["O", 0.2801, 0.9132, 0.7226], ["O", 0.3428, 0.6636, 0.9662], ["Si", 0.8572, 0.9364, 0.6463], ["O", 0.3975, 0.1675, 0.8928], ["Al", 0.6074, 0.5724, 0.7244], ["O", 0.5518, 0.7869, 0.8663], ["O", 0.0336, 0.288, 0.8536], ["O", 0.9375, 0.5607, 0.7555], ["O", 0.7372, 0.5493, 0.7051], ["O", 0.6098, 0.0348, 0.6813], ["O", 0.1486, 0.9056, 0.8937], ["O", 0.3367, 0.6484, 0.6238], ["O", 0.7257, 0.6222, 0.7601], ["Al", 0.0967, 0.6688, 0.9406], ["O", 0.8887, 0.8165, 0.6634], ["O", 0.9929, 0.0041, 0.6235], ["O", 0.8513, 0.6708, 0.6208], ["O", 0.0916, 0.8041, 0.6794], ["O", 0.1662, 0.1118, 0.8616], ["Al", 0.299, 0.6716, 0.7991], ["O", 0.3099, 0.1643, 0.9651], ["O", 0.2146, 0.7191, 0.7695], ["O", 0.9398, 0.6212, 0.917], ["O", 0.8544, 0.9747, 0.846], ["Si", 0.1791, 0.4332, 0.8468], ["O", 0.3271, 0.2673, 0.7846], ["O", 0.4972, 0.9827, 0.6274], ["Al", 0.7034, 0.5982, 0.824], ["O", 0.6717, 0.7587, 0.7258], ["O", 0.4748, 0.6728, 0.9182], ["Si", 0.096, 0.5864, 0.7468], ["O", 0.8965, 0.5865, 0.6657], ["O", 0.6316, 0.8077, 0.9651], ["O", 0.3521, 0.5115, 0.6706], ["O", 0.1444, 0.5448, 0.8228], ["Si", 0.683, 0.236, 0.8416], ["Al", 0.2692, 0.9279, 0.7584], ["Al", 0.8122, 0.9507, 0.8051], ["O", 0.8032, 0.6383, 0.9662], ["O", 0.3834, 0.0612, 0.6687], ["Al", 0.9593, 0.5139, 0.83], ["O", 0.1633, 0.992, 0.7731], ["O", 0.4832, 0.5087, 0.6231], ["O", 0.2708, 0.5288, 0.8723], ["O", 0.1643, 0.1437, 0.9173], ["Si", 0.8109, 0.8015, 0.7463], ["O", 0.4906, 0.5242, 0.9648], ["O", 0.6554, 0.3595, 0.7669], ["Al", 0.9058, 0.7213, 0.6955], ["O", 0.8406, 0.1866, 0.6227], ["O", 0.6816, 0.3479, 0.866], ["Si", 0.3985, 0.2123, 0.6593], ["O", 0.7095, 0.8555, 0.626], ["O", 0.8819, 0.2046, 0.7209], ["O", 0.2068, 0.6764, 0.9124], ["O", 0.8161, 0.313, 0.6703], ["O", 0.7032, 0.3364, 0.6228], ["O", 0.1537, 0.3463, 0.7064], ["Si", 0.9802, 0.736, 0.6456], ["Al", 0.3635, 0.6845, 0.8924], ["O", 0.3525, 0.192, 0.6255], ["Si", 0.2215, 0.7984, 0.6969], ["Al", 0.5468, 0.0229, 0.7969], ["Si", 0.6628, 0.1649, 0.9514], ["O", 0.0207, 0.0194, 0.9651], ["O", 0.1643, 0.3034, 0.9642], ["Al", 0.1488, 0.7507, 0.8839], ["O", 0.2867, 0.2403, 0.6781], ["O", 0.9853, 0.4735, 0.6233], ["Al", 0.4964, 0.2459, 0.7858], ["O", 0.3771, 0.5669, 0.7881], ["O", 0.1603, 0.8143, 0.964], ["Si", 0.2225, 0.0801, 0.8912], ["O", 0.7059, 0.0267, 0.7975], ["O", 0.5187, 0.0316, 0.9657], ["O", 0.701, 0.757, 0.8176], ["O", 0.1268, 0.8096, 0.6253], ["Si", 0.3399, 0.5075, 0.6364], ["O", 0.5591, 0.1877, 0.8155], ["O", 0.0858, 0.433, 0.7527], ["Si", 0.139, 0.1256, 0.779], ["Al", 0.4874, 0.8939, 0.8513], ["Si", 0.7894, 0.5184, 0.7717], ["Al", 0.8159, 0.5545, 0.8855], ["Si", 0.4666, 0.9719, 0.6624], ["O", 0.8042, 0.1631, 0.9643], ["Al", 0.7332, 0.4341, 0.6764], ["O", 0.9433, 0.8158, 0.7274], ["O", 0.8402, 0.5674, 0.8066], ["O", 0.6816, 0.4495, 0.9134], ["Si", 0.843, 0.3291, 0.6355], ["O", 0.6517, 0.1793, 0.918], ["O", 0.5412, 0.452, 0.8099], ["Al", 0.8015, 0.5084, 0.9441], ["O", 0.9798, 0.5144, 0.9632], ["O", 0.195, 0.3636, 0.6237], ["O", 0.5561, 0.3428, 0.6674], ["O", 0.8652, 0.0467, 0.6699], ["Al", 0.7928, 0.1379, 0.6879], ["O", 0.3456, 0.8117, 0.675], ["O", 0.4409, 0.0591, 0.7721], ["O", 0.0393, 0.1065, 0.8069], ["Al", 0.0314, 0.1265, 0.8455], ["O", 0.6841, 0.3264, 0.9651], ["O", 0.6191, 0.0758, 0.8547], ["Si", 0.1647, 0.1587, 0.9513]]}, "definitions": "The barrier for holes is the channel's valence edge less the insulator's, and that for electrons is the insulator's conduction edge less the channel's. By our own rule, the glass's valence edge passes over one filled level for every 20 anions, which in oxides usually puts it 0.2 to 0.7 eV under the highest, and with nitrogen can put it further. Its conduction edge passes over up to as many empty levels that are spread over fewer than ten atoms.", "run_times": ["r²SCAN and HSE06 on the channel's crystal (8 atoms): 8 s on 16 vCPUs (Intel Xeon).", "melt, quench and vibrations of the glass with PET-MAD, 6 runs (121 atoms): 1,973 to 2,787 s each on 4 vCPUs (AMD EPYC).", "r²SCAN relaxation of the glass in the DFT code, 6 runs (121 atoms): 88 to 274 s each on 16 vCPUs (AMD EPYC).", "levels of the glass in the DFT code, once with HSE06 and twice with dielectric-dependent PBE0, 6 runs (121 atoms): 221 to 248 s each on 16 vCPUs (AMD EPYC).", "melt and quench of the insulator on the channel with PET-MAD, 10 runs (290 atoms): 1,175 to 1,760 s each on 16 vCPUs (AMD EPYC).", "r²SCAN relaxation of the stack in the DFT code, 10 runs (386 atoms): 161 to 604 s each on 16 vCPUs (AMD EPYC, Intel Xeon)."]}